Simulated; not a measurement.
{"formula": "K3Gd(BO3)2", "space_group": "Pnnm", "property": "Mössbauer parameters", "of": {"nucleus": "155Gd"}, "method": {"name": "r²SCAN", "program": "dft", "known_error": "In our tests its isomer shifts missed 17 measured ones by 0.02 mm/s on average, of a range of 0.7."}, "notes": ["The parameters are for atoms at rest. Velocities are for the γ ray of 86.5 keV. The coupling is eQVzz, for the ground level's tabulated quadrupole moment Q of +1270 mb (Stone, IAEA, INDC(NDS)-0833, 2021).", "The isomer shift is against a source in SmPd₃, from the density at the nucleus by a straight line that is fitted to the measured shifts of 17 sites. Thirteen of those sites are in closely related silicides, and none is in an oxide. In our tests on three metals, Vzz was 0.4 to 1.6 times the measured one.", "Spin–orbit coupling is left out, which can move the gradients at and beside Gd. In our tests it moved some heavy elements' by next to nothing, and Bi's in Bi₂Se₃ by over half.", "The gradients are those of the magnetic state, whose order, uneven filling of the orbitals or slight distortion can give a site a gradient or an asymmetry that the structure's symmetry forbids.", "The remaining notes are on the crystal's structure and ground state.", "The gap in r²SCAN is typically 20 to 30% too narrow, by our tests.", "r²SCAN can choose the wrong magnetic order, or give one to a crystal that really has none."], "caution": "The crystal's structure or ground state is in some doubt; see the notes after the results.", "structure": {"cell": {"a": 6.837, "b": 9.46, "c": 5.574}, "sites": [["K", "2a", 0, 0, 0], ["K", "4g", 0.229, 0.3319, 0], ["Gd", "2d", 0, 0.5, 0.5], ["B", "4g", 0.238, 0.6658, 0], ["O", "4g", 0.3038, 0.804, 0], ["O", "8h", 0.2038, 0.5967, 0.2147]], "relaxed_in": "r²SCAN", "starting_structure": "a guess, made by putting other elements into another crystal's structure, and relaxing or resizing it with learned potentials"}, "values": {"sites": {"Gd": {"isomer_shift_mm_per_s": 0.53, "quadrupole_coupling_mm_per_s": 0.64, "Vzz_1e21_V_per_m2": 1.46, "asymmetry": 0.73, "Vzz_axis": "at 74° to its shortest bond (to O)"}}}, "ground_state": {"method": "r²SCAN", "program": "dft", "energy_above_hull_meV_per_atom": 0, "magnetic_order": "ferromagnetic", "kind_of_order_is_decided_in_this_method": false}, "notes_on_the_results": {"notes": ["No hyperfine field is given, since in our tests at Eu and Gd its contact part was 3 to 8 times the whole measured field.", "The remaining notes are on the crystal's structure and ground state.", "The magnetic order is undecided, since the lowest states are too close to rank with confidence."]}, "run_times": {"this_property": ["r²SCAN single point with electric field gradients (24 atoms, 120 k-points, spin-polarised): 83 s on 16 vCPUs (Intel Xeon)."]}}